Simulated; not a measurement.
{"formula": "Ir4Zn2GaGe", "space_group": "P4/mmm", "property": "plasma frequency and Fermi velocity", "method": {"name": "r²SCAN", "program": "The DFT code and BoltzTraP2 26.3.1", "known_error": "In our tests on 28 metals, its plasma frequencies missed the measured ones by 13% in the median and were mostly too high, most of all in the magnets Fe and FeSn, at 1.7 and 2.6 times the measured."}, "notes": ["BoltzTraP2 interpolated the bands from 180 irreducible k-points. The sums over the Fermi surface are at 300 K, without spin–orbit coupling. The plasma frequency is Drude's, unscreened. All electrons are taken to have one mean free path λ, which isn't calculated. Correlations that make electrons heavier are left out."], "structure": {"cell": {"a": 4.256, "c": 6.027}, "sites": [["Ir", "4i", 0, 0.5, 0.2471], ["Zn", "1a", 0, 0, 0], ["Zn", "1d", 0.5, 0.5, 0.5], ["Ga", "1b", 0, 0, 0.5], ["Ge", "1c", 0.5, 0.5, 0]], "relaxed_in": "r²SCAN", "starting_structure": "a calculated one from the Open Quantum Materials Database"}, "values": {"plasma_frequency_eV": 5.59, "rms_fermi_velocity_1e5_m_per_s": 10.2, "resistivity_times_mean_free_path_1e-16_ohm_m2": 17.9, "lowest_plasma_frequency_eV": 5.5, "highest_plasma_frequency_eV": 5.63, "resistivity_times_mean_free_path_along_best_axis_1e-16_ohm_m2": 17.9, "resistivity_times_mean_free_path_along_worst_axis_1e-16_ohm_m2": 17.9}, "ground_state": {"method": "r²SCAN", "program": "dft", "energy_above_hull_meV_per_atom": 19, "magnetic_order": "none"}, "notes_on_the_results": {"notes": ["The plasma frequency is 5.63 eV in the ab plane and 5.50 along c, with a root mean square of 5.59. On their own k-mesh, these sums have 0.16 states per eV and atom at the Fermi level."]}, "run_times": {"this_property": ["r²SCAN single point with band energies, 2 runs (8 atoms, 392 k-points): 13 s (bands at 75 k-points) and 16 s (bands at 180 k-points) on 4 vCPUs (AMD EPYC).", "r²SCAN single point with band energies (8 atoms, 392 k-points, bands at 320 k-points): 10 s on 16 vCPUs (AMD EPYC).", "BoltzTraP2, band interpolation and Boltzmann transport, 2 runs (8 atoms, 6 bands): 9 s (75 irreducible k-points) and 10 s (180 irreducible k-points) on 4 vCPUs (AMD EPYC).", "Together these used 5.9 vCPU-minutes."]}}